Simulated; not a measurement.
{"formula": "Sb2Se3", "space_group": "C2/m", "property": "point defect", "of": {"defect": "interstitial Sb"}, "method": {"name": "r²SCAN+rVV10 supercell at one k-point, searched from several starting structures in PBEsol, corrected for its size, and set against HSE06's band edges", "program": "VASP 6.6.1, with our DFT code for the band edges and the permittivity, and pydefect 0.10.1 for the correction", "known_error": "This sort of defect wasn't checked systematically, but donors' levels deeper than 0.1 eV were 0.4 eV from measured ones on average, and anion vacancies' 0.6 eV; formation energies were 0.5 eV off for Schottky and Frenkel pairs, nearly all in halides, and a like calculation of neutral oxygen vacancies was 0.8 eV off."}, "notes": ["Charges from +3 to +1 were calculated, in a supercell of 50 atoms whose images lie 9.9 Å apart. There, at one mean-value k-point, away from Γ, VASP relaxed 14 defect structures with PBEsol, and then, with r²SCAN+rVV10, the best at each charge that the defect held. A relaxation stops, often at its first step in the second functional, once it is predicted to gain under 4 meV more in the first or 8 meV in the second, and that gain is counted. One that runs out of steps may have up to 50 meV left. The size correction (after Kumagai and Oba) uses a static permittivity of 19 to 121 by axis.", "Each charge's spin was chosen at a k-point that splits degenerate levels, and in PBEsol unless another came close there, so a higher one may be the true one. Only its likeliest places were calculated, so a lower one may have been missed. Only the nearest neighbours are listed, so longer bonds may be left out.", "The remaining notes are on the crystal's structure and ground state.", "Without spin–orbit coupling, a narrow gap in r²SCAN+rVV10 of a compound of Sb, Te, Hg or Tl can be too wide as well as too narrow."], "caution": "Some of these results are doubtful; see the notes after them.", "structure": {"cell": {"a": 14.096, "b": 4, "c": 9.913, "beta": 96.68}, "sites": [["Sb", "4i", 0.1142, 0, 0.4524], ["Sb", "4i", 0.3044, 0, 0.8632], ["Se", "4i", 0.1245, 0, 0.9616], ["Se", "4i", 0.2761, 0, 0.3452], ["Se", "4i", 0.4689, 0, 0.7088]], "relaxed_in": "r²SCAN+rVV10", "starting_structure": "a guess, made by putting other elements into another crystal's structure, and relaxing or resizing it with learned potentials"}, "values": {"host_band_gap_eV": 0.83, "stable_charges": [3, 2, 1], "further_charges_may_be_stable": true, "transition_levels": [{"charges": "+3/+2", "above_valence_band_eV": 0.82, "below_conduction_band_eV": 0.02}, {"charges": "+2/+1", "above_valence_band_eV": null, "below_conduction_band_eV": null}], "formation_energy_with_fermi_level_at_valence_band_top_eV": {"+3": -0.07, "+2": 0.74, "+1": null}, "formation_energy_with_fermi_level_in_mid_gap_eV": 1.17, "growth_for_these_energies": {"favours_the_defect": "most", "chemical_potentials_from_elements_at_0_K_eV": {"Sb": 0.0}, "in_equilibrium_with": ["elemental Sb"]}, "opposite_growth": {"chemical_potentials_from_elements_at_0_K_eV": {"Sb": -0.55}, "in_equilibrium_with": ["solid SbSe₂ (structure by analogy)"], "adds_to_formation_energy_eV": 0.55}, "unpaired_electrons": {"+3": 0, "+2": 1}}, "ground_state": {"method": "r²SCAN+rVV10", "program": "our DFT code", "energy_above_hull_meV_per_atom": 16, "magnetic_order": "none"}, "notes_on_the_results": {"notes": ["Aligned by the mean electrostatic potential, HSE06's valence-band top lies 0.13 eV below r²SCAN+rVV10's, and its conduction-band bottom 0.11 eV above r²SCAN+rVV10's, whose gap is 0.59 eV with the supercell's settings. These values leave out spin–orbit coupling, which narrows the ground state's gap by 0.07 eV. Unless it is said below, a deep level stays put while those edges move, so its depth changes by that edge's shift.", "The level (+2/+1) isn't given: a further electron may well be held like the one before it, but this method can't show how deeply. It isn't known whether the defect can turn negative.", "At a charge of +3, it has 6 Se at 2.75 to 3.11 Å and 1 Sb at 3.18 Å. At a charge of +2, with one unpaired electron, it has 6 Se at 2.80 to 2.94 Å and 2 Sb at 3.37 Å.", "The search stops at a charge of +3, though the defect has more electrons to lose. So a level may be missing, and the formation energy too high where the Fermi level is low.", "These further numbers aren't settled. By r²SCAN+rVV10's own states, at +3, +2 and +1, (+2/+1) lies 0.02 eV inside the conduction band.", "Whether a charge more negative than +1 is stable isn't known, since that turns on an energy that this method can't give.", "These numbers aren't settled, and are only for information. With the Fermi level at the valence-band top, the formation energy came out at 1.57 eV or less at a charge of +1 and 2.40 eV or less at 0. A bound isn't a run's energy, but that of the next charge with a weakly bound carrier added.", "With the Fermi level less than 0.02 eV above the valence-band top its energy is below zero, so it would form until it had pushed the Fermi level back.", "The remaining notes are on the crystal's structure and ground state.", "The crystal lies 16 meV per atom above another structure of this formula, a measured one (COD 1537807) in space group Pnma, whose strongest bonds, judged by their lengths, form chains."]}, "run_times": {"this_property": ["Our DFT code, r²SCAN single point, 2 runs (10 atoms): 9 s (40 k-points) and 14 s (144 k-points) on 4 vCPUs (AMD EPYC).", "Our DFT code, r²SCAN single point with band energies (10 atoms, 96 k-points, bands at 141 k-points): 16 s on 16 vCPUs (AMD EPYC).", "Our DFT code, r²SCAN single point with band energies, 4 runs (10 atoms): from 12 s (96 k-points, bands at 10 k-points) to 18 s (96 k-points, bands at 39 k-points) on 4 vCPUs (AMD EPYC), summing to 61 s.", "Our DFT code, HSE06 single point with band energies (10 atoms, 60 k-points, bands at 7 k-points): 3.3 min on 16 vCPUs (AMD EPYC).", "Our DFT code, r²SCAN DFPT Γ-point phonons, permittivity and Born charges with their ground state (10 atoms, 144 k-points, further k-points of its own for the field's response): 2.8 min on 16 vCPUs (AMD EPYC).", "pydefect, finite-size charge corrections, 17 runs: 2 to 4 s each on 4 vCPUs (Intel Xeon), summing to 51 s.", "Its runs, timed or not, include those on the perfect crystal, and any on an element, but not those behind its hull of competing phases."]}}